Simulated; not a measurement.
{"formula": "CsSb", "space_group": "P2_12_12_1", "property": "effective masses", "method": {"name": "r²SCAN+rVV10 without spin–orbit coupling or phonons, as the bare bands' conductivity masses, averaged over each edge's carriers at 300 K", "program": "The DFT code and BoltzTraP2 26.3.1", "known_error": "In our tests against HSE06 with spin–orbit coupling, r²SCAN's mean masses were 8% off for the electrons of 12 semiconductors and 13% off for the holes of nine, which were mostly too light."}, "notes": ["A carrier's mass is the harmonic mean over directions.", "The distance to the next band is the least at one k-point, among the states within 0.1 eV of the edge.", "Spin–orbit coupling on its heavy atoms can change the masses markedly.", "Coordinates of k are in the reciprocal axes of the conventional cell.", "The remaining notes are on the crystal's structure and ground state.", "Without spin–orbit coupling, a narrow gap in r²SCAN+rVV10 of a compound of Sb, Te, Hg or Tl can be too wide as well as too narrow."], "caution": "Some of these results are doubtful; see the notes after them.", "structure": {"cell": {"a": 7.356, "b": 7.591, "c": 13.254}, "sites": [["Cs", "4a", 0.0921, 0.106, 0.4154], ["Cs", "4a", 0.1757, 0.3264, 0.7782], ["Sb", "4a", 0.091, 0.564, 0.528], ["Sb", "4a", 0.1783, 0.1744, 0.1159]], "relaxed_in": "r²SCAN+rVV10", "starting_structure": "a measured one from the Crystallography Open Database"}, "values": {"electron_mass_mₑ": 0.49, "electron_masses_by_direction_mₑ": {"along a": 0.27, "along c": 0.65, "along b": 1.1}, "electron_density_of_states_mass_mₑ": 0.56, "effective_density_of_conduction_states_at_300_K_per_cm3": 1e+19, "conduction_bottom_at": "Γ", "distance_to_the_next_conduction_band_eV": 0.35, "hole_mass_mₑ": 0.98, "hole_masses_by_direction_mₑ": {"along a": 0.38, "along b": 3.0, "along c": 10}, "hole_density_of_states_mass_mₑ": 2.2, "effective_density_of_valence_states_at_300_K_per_cm3": 7.9e+19, "valence_top_at": "Γ", "distance_to_the_next_valence_band_eV": 0.0}, "ground_state": {"method": "r²SCAN+rVV10", "program": "dft", "energy_above_hull_meV_per_atom": 0, "magnetic_order": "none"}, "notes_on_the_results": {"notes": ["With spin–orbit coupling the valence top is at a point near k = (0, 0, 0.17), so the holes' masses may differ from these."]}, "run_times": {"this_property": ["r²SCAN+rVV10 single point with band energies, 6 runs (16 atoms, 36 k-points): from 23 s (bands at 24 k-points) to 1.9 min (bands at 320 k-points) on 16 vCPUs (AMD EPYC), summing to 7.3 min.", "BoltzTraP2, band interpolation and Boltzmann transport (16 atoms, 6 bands, 456 irreducible k-points): 9 s on 4 vCPUs (Intel Xeon).", "Together these used 2.0 vCPU-hours."]}}